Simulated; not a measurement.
{"formula": "CuAu2GeSe4", "space_group": "I-4", "property": "optical response and colour of a metal", "method": {"name": "r²SCAN", "program": "dft", "known_error": "In our tests on 21 metals, its reflectance near 633 nm missed the measured one by 4 percentage points in the median, but by 19 to 28 in copper, TiN and AuAl₂, and in an earlier test by 38 in VN."}, "notes": ["The spectrum is that of independent particles, without local fields or spin–orbit coupling. The free electrons' damping isn't calculated, but taken as 0.1 eV. The transitions between bands are smeared by 0.1 eV, and their lifetimes, which would smooth peaks and dips, are left out.", "A reflectance is a flat surface's at normal incidence, and the colour is that of its mirror reflection in daylight. They and ε are means over polarisations. The film is free-standing and has that mean ε, and the sunlight is AM1.5G. The sphere is far smaller than the wavelength, and a value for a range is a mean over photon energy. The dip is the lowest clear local minimum from 390 to 750 nm, and its place is only rough.", "r²SCAN puts the filled d bands of Au too high, so any transitions from them begin too low, in a true metal by some tenths of an eV.", "The lowest plasmon is taken as the first energy at which ε₁ rises through zero with an ε₂ under 2, or under 5 if that zero is sharp. The strongest peak of energy loss can lie far higher. Over 8 eV ε₁ often grazes zero, so the plasmon can be many eV wide, and another zero could have counted. Its energy hasn't been tested against measurement."], "values": {"unscreened_plasma_energy_of_free_electrons_eV": 2.65, "least_unscreened_plasma_energy_over_polarisations_eV": 2.5, "polarisation_of_plasmon_and_onset": "none, as they are those of the mean ε", "lowest_plasmon_eV": 14.57, "interband_onset_eV": null, "reflectance_percent": {"450 nm": 30, "550 nm": 22, "633 nm": 26, "650 nm": 28}, "permittivity_at_633_nm": {"ε1": 3.1, "ε2": 5.7}, "dip_in_reflectance": {"wavelength_nm": 570, "reflectance_percent": 20}, "interband_ε2": {"0.5 eV": 13, "0.75 eV": 13, "1 eV": 7.9, "1.25 eV": 8.3, "1.5 eV": 7.9, "2 eV": 5.1, "3 eV": 8.3, "5 eV": 7.6}, "colour_CIELAB": {"L*": 55, "a*": 5, "b*": -10, "C*": 11}, "sunlight_absorbed_by_an_opaque_piece_percent": 67, "daylight_through_a_10_nm_film_percent": 62, "width_of_hyperbolic_range_eV": 0.0, "absorption_of_a_small_sphere_in_water_um2_per_um3": {"400 to 700 nm": 13, "700 to 1350 nm": 11}, "mean_interband_ε2_from_800_to_2500_nm": 9.9}, "structure": {"cell": {"a": 5.829, "c": 11.142}, "sites": [["Cu", "2a", 0, 0, 0], ["Au", "2b", 0, 0, 0.5], ["Au", "2c", 0, 0.5, 0.25], ["Ge", "2d", 0, 0.5, 0.75], ["Se", "8g", 0.2239, 0.2486, 0.8768]], "relaxed_in": "r²SCAN", "starting_structure": "a calculated one from the Alexandria database"}, "ground_state": {"method": "r²SCAN", "program": "dft", "energy_above_hull_meV_per_atom": 103, "magnetic_order": "none"}, "notes_on_the_results": {"notes": ["The free electrons' plasma energy is 2.65 eV (2.7 across c and 2.5 along c). The mean ε₁ first rises through zero at 0.97 eV, but with an ε₂ of 8.9 that is too damped to count as a plasmon. The lowest zero that is sharp, or has little loss, is the plasmon at 14.57 eV.", "Up to 8 eV, the mean ε₂ of the transitions between bands has local peaks of 8.3 at 3.0 eV and 8.5 at 4.3 eV. It is already over 1 at 0.3 eV, the lowest energy that is looked at, so no onset is given. A clear window, in which it stays under 1 just above the plasmon, is looked for only where the plasmon lies under 5 eV.", "Between 0.5 and 5 eV, a small sphere of it in water absorbs with its most prominent peak at 3.40 eV, where its cross-section for each volume is 26 μm² per μm³ and ε is 3.3 + 6.2i for the polarisation that absorbs most. By 5 eV that cross-section has risen further, to 41. The sphere's plasmon needs ε₁ near −3.5 and a small ε₂.", "From 0.82 eV to 1.00 eV, ε₁ is negative for one polarisation and positive for another. But to count as hyperbolic it has to be larger in size than ε₂ in both, and no such range is 0.05 eV wide. Within that stretch it comes nearest at 0.95 eV, where ε is −1.9 + 8.4i across c and 2.2 + 11i along c."]}, "run_times": {"this_property": ["r²SCAN single point with independent-particle optics (8 atoms, 432 k-points, 122 bands, k·p interpolation between the k-points): 2.3 min on 4 vCPUs (AMD EPYC)."]}}